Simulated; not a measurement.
{"formula": "ZnS", "space_group": "P3m1", "property": "Bader charges", "method": {"name": "r²SCAN, with Bader's analysis of the density", "program": "our DFT code", "known_error": "In our tests on over 100 crystals, our DFT code's and VASP's mean charges of an element differed by 0.01 e in the median, and by about 0.3 e at most, in perchlorates, where our DFT code's match a calculation with all the electrons."}, "notes": ["A Bader charge is not an oxidation state: in a salt it's usually smaller, and in an alloy it also counts how the atoms share the space.", "Our own script averages the atoms' charges, and gives any maximum of the density on a bond between two like atoms of a non-metal or metalloid to those atoms.", "The remaining notes are on the crystal's structure and ground state.", "The gap in r²SCAN is typically 20 to 30% too narrow, by our tests."], "values": {"mean_charges_e": {"Zn": 0.97, "S": -0.97}, "mean_basin_volumes_Å3": {"Zn": 13.1, "S": 26.0}}, "structure": {"cell": {"a": 3.81, "c": 56.044}, "sites": [["Zn", "1a", 0, 0, 0], ["Zn", "1a", 0, 0, 0.1112], ["Zn", "1a", 0, 0, 0.2778], ["Zn", "1a", 0, 0, 0.4443], ["Zn", "1a", 0, 0, 0.5556], ["Zn", "1a", 0, 0, 0.7778], ["Zn", "1b", "1/3", "2/3", 0.0556], ["Zn", "1b", "1/3", "2/3", 0.2222], ["Zn", "1b", "1/3", "2/3", 0.3888], ["Zn", "1b", "1/3", "2/3", 0.6111], ["Zn", "1b", "1/3", "2/3", 0.7223], ["Zn", "1b", "1/3", "2/3", 0.8889], ["Zn", "1c", "2/3", "1/3", 0.1667], ["Zn", "1c", "2/3", "1/3", 0.3333], ["Zn", "1c", "2/3", "1/3", 0.4999], ["Zn", "1c", "2/3", "1/3", 0.6667], ["Zn", "1c", "2/3", "1/3", 0.8333], ["Zn", "1c", "2/3", "1/3", 0.9445], ["S", "1a", 0, 0, 0.0416], ["S", "1a", 0, 0, 0.1528], ["S", "1a", 0, 0, 0.3194], ["S", "1a", 0, 0, 0.486], ["S", "1a", 0, 0, 0.5972], ["S", "1a", 0, 0, 0.8194], ["S", "1b", "1/3", "2/3", 0.0973], ["S", "1b", "1/3", "2/3", 0.2639], ["S", "1b", "1/3", "2/3", 0.4305], ["S", "1b", "1/3", "2/3", 0.6527], ["S", "1b", "1/3", "2/3", 0.7639], ["S", "1b", "1/3", "2/3", 0.9306], ["S", "1c", "2/3", "1/3", 0.2084], ["S", "1c", "2/3", "1/3", 0.3749], ["S", "1c", "2/3", "1/3", 0.5416], ["S", "1c", "2/3", "1/3", 0.7084], ["S", "1c", "2/3", "1/3", 0.8749], ["S", "1c", "2/3", "1/3", 0.9861]], "relaxed_in": "r²SCAN", "starting_structure": "a calculated one from the Materials Project"}, "ground_state": {"method": "r²SCAN", "program": "our DFT code", "energy_above_hull_meV_per_atom": 0, "magnetic_order": "none"}, "run_times": {"this_property": ["Our DFT code, r²SCAN single point with Bader charges (36 atoms, 100 k-points): 18 s on 16 vCPUs (AMD EPYC)."]}}